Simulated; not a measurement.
{"formula": "Pr14C14Cl9", "space_group": "Pc", "property": "band gap", "method": {"name": "HSE06, without phonons or spin–orbit coupling", "program": "our DFT code", "known_error": "In our tests HSE06 closed several narrow gaps, of up to 0.3 eV, and an optical one of 0.75 eV. A zero can also be false where the real crystal has a lower symmetry."}, "notes": ["The calculation keeps the crystal's symmetry, so it could miss a gap that needs orbitals or charges to order, or atoms to pair.", "The remaining notes are on the crystal's structure and ground state.", "Pr is calculated as trivalent, with its 4f electrons held in the core, so their moment and levels are left out. Its PAW file is pslibrary's, regenerated with an added f projector that was set by agreement with VASP."], "structure": {"cell": {"a": 7.677, "b": 29.936, "c": 6.868, "beta": 103.85}, "sites": [["Pr", "2a", 0, 0.0302, 0], ["Pr", "2a", 0.0089, 0.3984, 0.5189], ["Pr", "2a", 0.0791, 0.1035, 0.507], ["Pr", "2a", 0.0856, 0.33, 0.0116], ["Pr", "2a", 0.1598, 0.1712, 0.9927], ["Pr", "2a", 0.1621, 0.2586, 0.4986], ["Pr", "2a", 0.5538, 0.4561, 0.2906], ["Pr", "2a", 0.6218, 0.0436, 0.271], ["Pr", "2a", 0.6326, 0.3858, 0.7774], ["Pr", "2a", 0.7015, 0.1125, 0.7567], ["Pr", "2a", 0.7098, 0.3181, 0.2698], ["Pr", "2a", 0.7818, 0.1857, 0.2645], ["Pr", "2a", 0.7868, 0.2466, 0.7678], ["Pr", "2a", 0.9288, 0.4693, 0.0202], ["C", "2a", 0.0141, 0.1955, 0.6085], ["C", "2a", 0.0193, 0.2355, 0.1102], ["C", "2a", 0.6964, 0.4799, 0.6784], ["C", "2a", 0.7589, 0.4062, 0.1742], ["C", "2a", 0.7673, 0.02, 0.6557], ["C", "2a", 0.8067, 0.4492, 0.6292], ["C", "2a", 0.8293, 0.0952, 0.1599], ["C", "2a", 0.8396, 0.3357, 0.6718], ["C", "2a", 0.8795, 0.0506, 0.6077], ["C", "2a", 0.88, 0.3803, 0.1168], ["C", "2a", 0.9014, 0.165, 0.6563], ["C", "2a", 0.9101, 0.2665, 0.1596], ["C", "2a", 0.9502, 0.1205, 0.1044], ["C", "2a", 0.9598, 0.3096, 0.614], ["Cl", "2a", 0.2048, 0.4738, 0.4081], ["Cl", "2a", 0.2693, 0.0269, 0.3887], ["Cl", "2a", 0.2727, 0.4131, 0.9121], ["Cl", "2a", 0.3429, 0.0838, 0.8903], ["Cl", "2a", 0.3599, 0.3587, 0.3937], ["Cl", "2a", 0.4399, 0.1325, 0.3727], ["Cl", "2a", 0.4444, 0.3031, 0.876], ["Cl", "2a", 0.512, 0.2438, 0.3794], ["Cl", "2a", 0.5115, 0.1903, 0.8756]], "relaxed_in": "r²SCAN", "starting_structure": "a calculated one from the Materials Project"}, "values": {"band_gap_eV": 0.0}, "ground_state": {"method": "r²SCAN", "program": "our DFT code", "energy_above_hull_meV_per_atom": 0, "band_gap_eV": 0.0, "magnetic_order_without_4f_moments": "none"}, "run_times": {"this_property": ["Our DFT code, HSE06 single point with band energies (74 atoms, 6 k-points, bands at 3 k-points): 3.4 h on 32 vCPUs (Intel Xeon)."]}}